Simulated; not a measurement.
{"property": "migration barrier of a dopant or an impurity", "host": "ZrO2", "host_structure": "monoclinic", "guest": "Hf", "defect": "interstitial Hf", "charge": 4, "unpaired_electrons": 0, "choice_of_charge": "A rough first look in r²SCAN tried the charges +4, +3 and +2. This one was taken as the lowest of those over part of the gap. It needn't be the stable one at a given Fermi level.", "definition": "The highest point of the lowest path that was found on which the guest can travel without end in at least one direction, counted from the defect's lowest form (a form is a relaxed local minimum), at a fixed charge and spin. As for diffusion in equilibrium, the path needn't pass through that form, though a guest that starts there has to get out of it first. The guest may take a host atom's site while that atom stays beside it (within 3.3 Å for the lowest form, unless the path has a lower one, and about 4.7 Å on the way, or 0.3 Å more in the larger cell). It leaves out the energy to form the defect, and any trapping at others.", "method": "Plane-wave PAW DFT in our DFT code, on the host's r²SCAN lattice, with the supercell fixed and all atoms free. Forms were relaxed from many starts and joined by climbing-image elastic bands, in r²SCAN at 420 eV, in 96 sites with one mean-value k-point. The search then went on from its low forms and hops in 240 sites with the Γ point. In all it took 205 relaxations and 149 bands in r²SCAN. r²SCAN's barrier is from single points on the deciding structures, at 520 eV with one mean-value k-point. HSE06's adds to each of those the change from r²SCAN to HSE06 in the 96-site cell, where both relaxed the forms and the bands. HSE06 had no search of its own. The barrier has no spin polarisation. Single points at 420 eV, with the searches' k-points, then tested the lowest form and the highest saddle against r²SCAN's triplet and, if that lay under 2.5 eV above, against a start with opposite spins. Warnings about magnetism can come from those. A charged cell has a uniform background, and no correction, which would nearly cancel in a barrier. There is no zero-point, thermal, spin–orbit or added dispersion term.", "known_errors": "Against measured barriers of interstitials, r²SCAN missed 13 in covalent semiconductors, mostly silicon, by 0.11 eV on average (at worst 0.75 too low); 5 of H, Li and He in TiO₂, SnO₂ and In₂O₃ by 0.42 eV on average (at worst 1.15 too low); and 10 loosely measured ones, most in nitrides, by 0.43 eV on average (at worst 1.15 too low). HSE06 did about as well. None was of a halogen or in HfO₂, ZrO₂ or Al₂O₃, and a measured barrier can include trapping or be along a harder direction. The search can miss a lower form or path. A second one, with other random starts and twice the effort, moved 3 of 97 barriers by over 0.1 eV. VASP, on the same structures, came within 0.02 eV of 18 r²SCAN barriers of closed-shell defects in hosts with a gap, on average, and 0.11 at worst.", "migration_barrier_eV": {"r2SCAN": 2.19, "HSE06": 2.09}, "r2SCAN_barrier_is_for_travel": "along [1 0 0]", "directions": {"about": "These are r²SCAN's as relaxed, and those by extent count from form A. Directions and planes are in the conventional cell, and stand for their equivalents, which together may span more dimensions than one path does. All but the lowest had a lighter search, and so are upper bounds.", "r2SCAN_barriers_by_extent_of_travel_eV": {"along [1 0 0]": 2.2, "within the (0 1 0) plane": 2.28, "in all three dimensions": 2.31}}, "path": {"about": "Structures and energies here are r²SCAN's as relaxed, before the final single points, and energies count from form A. A letter stands for all of a form's copies by symmetry, and a hop may be taken either way. Up to five of the lowest forms are listed, with those on the path. Other atoms than those named may lie well off their sites.", "forms": {"A": {"r2SCAN_energy_eV": 0.0, "is": "Hf between the sites. Nearest to the guest are 6 O at 1.97 to 2.32 Å."}, "B": {"r2SCAN_energy_eV": 0.02, "is": "Hf 0.5 Å from a site of Zr, with a displaced Zr atom 2.7 Å from it. Nearest to the guest are 3 O at 1.96 to 2.00 Å and 4 O at 2.27 to 2.38 Å."}, "C": {"r2SCAN_energy_eV": 0.04, "is": "Hf 0.4 Å from a site of Zr, with a displaced Zr atom 3.0 Å from it. Nearest to the guest are 7 O at 2.01 to 2.24 Å."}, "D": {"r2SCAN_energy_eV": 0.05, "is": "Hf on a site of Zr, with a displaced Zr atom 3.2 Å from it. Nearest to the guest are 6 O at 1.99 to 2.36 Å."}, "E": {"r2SCAN_energy_eV": 0.06, "is": "Hf on a site of Zr, with a displaced Zr atom 3.0 Å from it. Nearest to the guest are 7 O at 2.00 to 2.30 Å."}, "F": {"r2SCAN_energy_eV": 1.53, "is": "Hf between the sites. Nearest to the guest are 6 O at 1.94 to 2.24 Å."}, "G": {"r2SCAN_energy_eV": 1.55, "is": "Hf 0.3 Å from a site of Zr, with a displaced Zr atom 3.0 Å from it. Nearest to the guest are 6 O at 1.98 to 2.28 Å."}, "H": {"r2SCAN_energy_eV": 1.6, "is": "Hf between the sites, with a displaced Zr atom 3.1 Å from it. Nearest to the guest are 5 O at 1.94 to 2.13 Å and 1 O at 2.41 Å."}}, "hops": [{"hop": 1, "between": ["A", "F"], "largest_moves": "Zr by 1.5 Å and Hf by 1.2 Å", "r2SCAN_energies_along_it_eV": [0.0, 0.23, 0.92, 1.66, 1.98, 1.65, 1.53]}, {"hop": 2, "between": ["F", "B"], "largest_moves": "Hf by 2.0 Å", "r2SCAN_energies_along_it_eV": [1.53, 1.69, 2.08, 1.26, 0.38, 0.02]}, {"hop": 3, "between": ["B", "G"], "largest_moves": "Zr by 1.5 Å and Zr by 1.2 Å", "r2SCAN_energies_along_it_eV": [0.02, 0.79, 2.03, 1.94, 1.84, 1.55]}, {"hop": 4, "between": ["G", "D"], "largest_moves": "Zr by 2.0 Å", "r2SCAN_energies_along_it_eV": [1.55, 1.72, 2.1, 1.32, 0.36, 0.05]}, {"hop": 5, "between": ["H", "D"], "largest_moves": "Hf by 1.5 Å and Zr by 1.2 Å", "r2SCAN_energies_along_it_eV": [1.6, 1.84, 2.2, 1.85, 1.1, 0.24, 0.05], "is_the_highest": true}, {"hop": 6, "between": ["A", "H"], "largest_moves": "Zr by 1.9 Å and Hf by 0.6 Å", "r2SCAN_energies_along_it_eV": [0.0, 0.17, 0.7, 1.54, 2.09, 1.76, 1.6]}, {"hop": 7, "between": ["A", "A"], "largest_moves": "Hf by 1.5 Å", "r2SCAN_energies_along_it_eV": [0.0, 0.2, 0.42, 0.38, 0.14, 0.0]}], "a_sequence_of_hops_that_repeats": [1, 2, 3, 4, 5, 6, 7], "at_the_highest_saddle": "Nearest to the guest are 4 O at 1.91 to 2.08 Å."}, "r2SCAN_as_relaxed_by_sites_in_the_supercell_eV": {"96": 2.25, "240": 2.2, "96, for the larger cell's form and saddle": 2.25}, "structures": {"about": "The cells are the host's r²SCAN ones. The atoms are those within 4.5 Å of the guest, in Å from it, as r²SCAN relaxed them. The saddle needn't lie beside the lowest form.", "space_group": "P2_1/c (14)", "conventional_cell_ang": [[5.154, 0.0, 0.0], [0.0, 5.226, 0.0], [-0.872, 0.0, 5.259]], "supercell_ang": [[-3.41, 10.451, -10.518], [3.41, 10.451, 10.518], [14.59, 0.0, 5.259]], "lowest_form": ["Hf 0.00 0.00 0.00", "O 1.19 -1.47 -0.52", "O 0.69 1.14 -1.48", "O -1.65 -1.06 0.61", "O 0.18 1.78 1.06", "O 0.65 -0.59 1.95", "O -1.07 -0.92 -1.84", "O -2.05 1.39 0.21", "Zr -1.33 0.49 2.30", "Zr 2.65 0.02 -1.37", "Zr -0.65 -2.80 -0.81", "Zr -0.67 2.82 -0.82", "Zr -2.96 0.02 -1.20", "Zr 1.95 -2.24 1.43", "O 2.99 1.46 0.17", "O -1.67 1.63 -2.42", "O 0.19 -3.29 1.08", "Zr -0.15 0.46 -3.44", "O 1.62 -0.63 -3.12", "O 3.50 -1.06 0.38", "Zr 1.88 3.04 1.41", "O 1.09 3.71 -0.49", "O -0.30 1.16 3.84", "O -2.21 -1.08 3.20", "O 2.53 1.55 2.81", "Zr -3.35 -2.19 1.48", "O -4.00 -1.52 -0.46", "Zr 1.49 0.02 4.05", "O -2.19 -3.74 0.21", "O -2.76 1.67 2.96", "O 2.98 -1.13 3.02", "O 0.59 -4.15 -1.53"], "highest_saddle": ["Hf 0.00 0.00 0.00", "O -0.89 -1.13 -1.26", "O -0.42 1.90 0.09", "O 1.58 -1.15 0.59", "O -1.07 -1.25 1.28", "O 1.93 1.35 1.01", "O 0.05 0.97 -2.40", "O -0.75 0.96 2.58", "Zr 3.09 0.19 -0.28", "O 2.24 -1.26 -1.93", "Zr 0.36 2.57 1.99", "Zr -2.20 -2.43 -0.34", "Zr -1.62 -0.12 -2.98", "Zr 0.40 -2.80 1.94", "O 2.62 1.47 -1.70", "O -2.72 1.41 -1.68", "O -0.42 -3.47 0.09", "Zr -2.58 -0.10 2.37", "O -3.17 1.35 0.92", "Zr -2.14 2.96 -0.29", "O 1.08 -1.29 3.34", "Zr 2.67 -0.12 2.65", "O -3.60 -1.21 0.72", "O -3.25 -1.26 -1.95", "O -0.36 -1.53 -3.76", "Zr 3.10 -2.65 -0.35", "O 1.52 1.43 3.63", "O -1.36 3.59 1.66", "Zr 1.17 2.38 -3.26", "O 3.86 -1.39 1.45", "Zr 3.02 3.13 -0.29", "Zr -4.32 0.30 -0.72", "O 1.47 4.08 0.72", "O 1.97 -3.84 0.93"]}, "warnings_in_any_run_including_those_set_aside": {"cutoff_below_recommended": "The cutoff of 420 eV is below the recommended 500 eV.", "changed_orbitals": "An atom's p, d or f electrons moved to other orbitals or atoms between two SCF runs.", "lost_moment": "An atom or the cell lost its initial magnetic moment.", "changed_spin": "The magnetic moment of an atom or the cell changed by 0.1 Bohr magnetons between two SCF runs.", "neb_end_point": "The first end point is at least 1.579 eV higher than another geometry on the same side of the energy maximum, so the barrier from this end point is underestimated."}, "run_times": ["a first look at one charge, with several r²SCAN relaxations side by side, in our DFT code (97 atoms): 367 s on 16 vCPUs (AMD EPYC).", "a stretch of the search, which is many r²SCAN relaxations and elastic bands, in our DFT code, 4 runs (97 to 241 atoms): 4,676 to 6,370 s each on 16 vCPUs (AMD EPYC).", "r²SCAN single point, in our DFT code, 2 runs (97 atoms): 22 to 25 s each on 16 vCPUs (AMD EPYC).", "r²SCAN single point, at the higher cutoff and on the finer mesh, in our DFT code, 10 runs (241 atoms): 59 to 87 s each on 16 vCPUs (AMD EPYC).", "relaxations in r²SCAN and then in HSE06, in our DFT code, 3 runs (97 atoms): 103 to 114 s each on 16 vCPUs (AMD EPYC).", "elastic bands in r²SCAN and then in HSE06, with their ends' relaxations, in our DFT code, 7 runs (97 atoms): 409 to 727 s each on 16 vCPUs (AMD EPYC).", "HSE06 single point, in our DFT code (97 atoms): 79 s on 16 vCPUs (AMD EPYC).", "r²SCAN single points that test a closed shell against spin-polarised states, in our DFT code, 3 runs (97 to 241 atoms): 72 to 191 s each on 16 vCPUs (AMD EPYC)."]}